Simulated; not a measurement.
{"material": "amorphous Si₅₆Mg₃₅K₉ oxide", "family": "silicate glasses and oxynitrides", "design": {"base": "Si", "second": "Mg", "second_percent": 35, "third": "K", "third_percent": 9, "fourth": null, "fourth_percent": 0, "nitrogen": 0}, "nominal_atomic_percent": {"K": 3.58, "Mg": 13.92, "O": 60.24, "Si": 22.27}, "method": "One cell of this glass, which learned potentials quenched from the melt and DFT then relaxed. One cell's values scatter about the glass's. Springs kept the hot anions from pairing. So fast a quench leaves more disorder than a real glass has, and the composition may really crystallise or unmix. VASP then calculated the cells in r²SCAN+rVV10 at one k-point, without spin. A cell counts as relaxed if no force is over 0.15 eV/Å. A learned potential proposes how the ions follow a strain or a field, and directions in which it slides are pinned. That can leave one cell's modulus a fifth too high. The moduli are Voigt's averages, an upper bound. Neighbours are counted within 1.32 times the cation's usual distance to its three nearest anions, and their means are over the cations. The mean bond length averages each kind of bond's median. The formation energy is from the elements' crystals and molecules, whose runs had their own cutoff and k-meshes, with no correction. The electrons' responses are plain r²SCAN's. The spectrum is of independent electrons on a finer mesh, with the empty bands raised by HSE06's shift. Tauc's line is fitted where α is 30,000 to 200,000 per cm, and no gap is given where it ends well below the cells' lowest transitions. The index is at 633 nm, from ε∞ in a finite field, with that spectrum's dispersion.", "check_against_measurements": {"summary": "Against measurements on dense films and bulk glasses of oxides and oxynitrides, this method's mean error, and its root-mean-square error in a change, were: density 1% low and 5% (45 cases); Young's modulus 18% low and 21% (29 cases); index 1% high and 3% (34 cases); dielectric constant κ 3% low and 37% (76 cases); Tauc gap 13% low and 23% (31 cases, and 1 with no value). Over amorphous materials of all sorts, they were 1% high and 2% for 50 bond lengths, and 1% high and 13% for 53 coordination numbers. No formation energy or thermal conductivity was compared.", "properties": {"density": {"bar": "met", "least_change_taken_as_resolved": "12%"}, "Young's modulus": {"bar": "missed, with an error in a change of 21% (23% among films), against a bar of 11% and 64% for predicting no change", "least_change_taken_as_resolved": "26%"}, "refractive index": {"bar": "missed, with an error in a change of 4.1% among films, against a bar of 3.5% and 19% for predicting no change", "least_change_taken_as_resolved": "7%"}, "dielectric constant κ": {"bar": "missed, with an error in a change of 37% (45% among films), against a bar of 15% and 90% for predicting no change", "least_change_taken_as_resolved": "57%"}, "Tauc gap": {"bar": "missed, with an error in a change of 23%, against a bar of 9% and 39% for predicting no change", "least_change_taken_as_resolved": "26%"}, "mean bond length": {"bar": "missed, with an error in a change of 2.7% among films, against a bar of 2% and 22% for predicting no change", "least_change_taken_as_resolved": "4%"}, "mean coordination number": {"bar": "missed, with an error in a change of 13% (15% among films), against a bar of 10% and 69% for predicting no change", "least_change_taken_as_resolved": "17%"}}}, "atoms_in_the_cell": {"K": 4, "Mg": 14, "O": 60, "Si": 22}, "density_g_per_cm3": 2.443, "youngs_modulus_gpa": 56.374, "mean_coordination": 4.55, "mean_bond_length_angstrom": 1.98, "formation_energy_ev_per_atom": -2.929, "static_dielectric_constant": 5.969, "refractive_index": 1.52, "tauc_gap_ev": 5.694, "bulk_modulus_gpa": 38.137, "shear_modulus_gpa": 22.484, "electronic_dielectric_constant": 2.282, "hse06_gap_between_levels_at_gamma_ev": 5.492, "failures": [], "structure_from_the_learned_potential": {"cubic_cell_side_angstrom": 11.236, "positions_angstrom": {"K": [[7.809, 0.448, 3.217], [10.384, 4.462, 2.799], [5.949, 4.618, 9.885], [10.149, 0.353, 8.881]], "Mg": [[3.2, 9.893, 0.591], [9.398, 5.687, 7.585], [4.327, 0.395, 3.233], [1.906, 1.088, 1.795], [1.856, 6.624, 7.774], [2.622, 5.486, 4.519], [2.444, 4.487, 1.738], [6.161, 5.685, 5.806], [4.671, 6.592, 1.56], [4.772, 8.499, 4.201], [2.781, 9.929, 8.003], [8.618, 7.418, 3.849], [5.192, 4.169, 2.801], [6.112, 0.028, 7.224]], "O": [[2.981, 8.754, 3.556], [5.045, 7.428, 5.757], [1.452, 6.623, 9.947], [5.393, 4.81, 7.295], [1.375, 10.538, 1.385], [4.187, 3.047, 1.502], [7.465, 0.151, 5.839], [6.514, 0.444, 9.075], [4.719, 9.87, 6.953], [2.172, 2.043, 5.956], [3.215, 8.03, 7.715], [2.915, 10.518, 9.99], [2.846, 5.425, 6.44], [8.441, 9.229, 4.497], [3.108, 0.757, 8.034], [8.312, 0.169, 11.105], [3.39, 3.267, 7.927], [7.802, 6.558, 6.455], [4.711, 8.664, 0.905], [1.172, 9.835, 5.164], [5.989, 7.639, 2.852], [0.307, 8.697, 2.996], [3.884, 3.381, 4.642], [0.854, 10.105, 7.742], [7.563, 6.667, 11.061], [9.979, 10.717, 6.202], [6.276, 4.012, 4.725], [9.94, 10.049, 1.409], [5.646, 1.682, 3.781], [10.173, 6.607, 10.66], [10.677, 8.302, 6.302], [3.728, 5.543, 2.943], [8.581, 7.231, 8.68], [8.556, 6.286, 2.292], [0.067, 5.987, 7.024], [3.856, 1.859, 10.35], [7.98, 2.43, 10.0], [1.285, 2.756, 1.073], [6.114, 1.496, 0.35], [9.981, 6.283, 4.697], [1.553, 3.833, 3.846], [7.933, 9.24, 7.134], [6.209, 5.172, 1.444], [3.816, 0.465, 1.293], [8.559, 4.339, 0.461], [7.321, 9.512, 1.381], [3.492, 5.553, 0.25], [1.31, 1.459, 9.969], [0.856, 5.712, 1.127], [5.99, 7.783, 8.113], [8.888, 8.932, 10.536], [5.434, 10.087, 3.123], [0.559, 8.35, 0.413], [2.571, 1.286, 3.563], [3.44, 5.59, 8.881], [1.297, 7.138, 4.856], [9.016, 4.526, 8.995], [10.505, 2.932, 10.552], [4.925, 1.784, 6.352], [1.685, 4.061, 10.083]], "Si": [[0.871, 2.849, 10.762], [0.083, 9.798, 6.393], [2.799, 0.843, 9.667], [2.42, 2.622, 4.435], [4.53, 1.776, 0.605], [9.043, 3.634, 10.292], [4.719, 8.25, 7.136], [1.513, 8.647, 4.102], [7.512, 7.743, 7.529], [0.431, 6.776, 0.038], [3.392, 1.977, 7.007], [8.589, 9.952, 0.504], [5.364, 2.693, 4.967], [7.721, 5.624, 1.128], [8.8, 7.341, 10.283], [8.451, 10.128, 5.818], [0.222, 9.441, 1.559], [11.074, 6.858, 5.669], [7.142, 1.088, 10.364], [3.839, 4.773, 7.509], [2.562, 5.419, 10.226], [5.883, 9.013, 1.989]]}}, "structure_relaxed_by_dft": {"cubic_cell_side_angstrom": 11.214, "positions_angstrom": {"K": [[7.752, 0.422, 3.183], [10.404, 4.473, 2.744], [5.928, 4.602, 9.873], [10.128, 0.484, 8.776]], "Mg": [[3.196, 9.859, 0.594], [9.371, 5.665, 7.539], [4.296, 0.362, 3.242], [1.895, 1.085, 1.8], [1.85, 6.604, 7.772], [2.618, 5.483, 4.516], [2.455, 4.469, 1.744], [6.14, 5.672, 5.782], [4.669, 6.572, 1.555], [4.769, 8.464, 4.187], [2.762, 9.906, 8.001], [8.619, 7.411, 3.836], [5.186, 4.159, 2.796], [6.086, 0.042, 7.206]], "O": [[2.981, 8.755, 3.539], [5.022, 7.402, 5.75], [1.464, 6.622, 9.93], [5.396, 4.799, 7.283], [1.372, 10.517, 1.391], [4.167, 3.043, 1.51], [7.445, 0.171, 5.826], [6.475, 0.45, 9.058], [4.703, 9.857, 6.921], [2.136, 2.043, 5.963], [3.2, 8.016, 7.712], [2.912, 10.485, 9.982], [2.84, 5.415, 6.431], [8.427, 9.224, 4.47], [3.095, 0.746, 8.024], [8.299, 0.169, 11.065], [3.39, 3.259, 7.918], [7.776, 6.548, 6.425], [4.704, 8.632, 0.901], [1.192, 9.82, 5.183], [5.992, 7.605, 2.848], [0.295, 8.693, 3.015], [3.865, 3.361, 4.652], [0.834, 10.1, 7.756], [7.546, 6.645, 11.022], [9.962, 10.704, 6.172], [6.252, 3.994, 4.715], [9.918, 10.039, 1.411], [5.611, 1.665, 3.757], [10.158, 6.576, 10.632], [10.661, 8.284, 6.295], [3.732, 5.534, 2.949], [8.573, 7.217, 8.645], [8.57, 6.306, 2.263], [0.075, 5.97, 7.02], [3.85, 1.852, 10.336], [7.951, 2.434, 9.981], [1.277, 2.75, 1.078], [6.107, 1.488, 0.37], [9.963, 6.261, 4.696], [1.547, 3.838, 3.84], [7.916, 9.228, 7.105], [6.212, 5.157, 1.452], [3.801, 0.456, 1.3], [8.556, 4.328, 0.469], [7.311, 9.484, 1.364], [3.505, 5.533, 0.258], [1.305, 1.454, 9.948], [0.874, 5.685, 1.114], [5.975, 7.778, 8.102], [8.883, 8.906, 10.508], [5.432, 10.055, 3.118], [0.554, 8.322, 0.437], [2.55, 1.278, 3.569], [3.445, 5.579, 8.868], [1.305, 7.131, 4.853], [8.991, 4.527, 8.972], [10.481, 2.923, 10.519], [4.906, 1.762, 6.34], [1.681, 4.057, 10.056]], "Si": [[0.867, 2.844, 10.74], [0.083, 9.782, 6.396], [2.794, 0.833, 9.654], [2.395, 2.617, 4.44], [4.52, 1.768, 0.618], [9.022, 3.63, 10.268], [4.702, 8.237, 7.125], [1.515, 8.64, 4.106], [7.494, 7.731, 7.504], [0.435, 6.757, 0.035], [3.374, 1.968, 6.999], [8.578, 9.933, 0.49], [5.346, 2.668, 4.955], [7.717, 5.62, 1.122], [8.789, 7.316, 10.247], [8.43, 10.122, 5.796], [0.217, 9.425, 1.57], [11.061, 6.84, 5.663], [7.121, 1.089, 10.344], [3.84, 4.764, 7.496], [2.568, 5.409, 10.213], [5.883, 8.98, 1.982]]}}, "run_times": ["melt and quench on the learned potential PET-MAD-S 1.6 (with VASP's single points, to correct its pressure), 6 runs (97 to 103 atoms): 6,988 to 8,361 s each on 4 vCPUs (AMD EPYC).", "r²SCAN+rVV10 relaxation in VASP, 6 runs (97 to 103 atoms): 203 to 1,307 s each on 16 vCPUs (AMD EPYC, Intel Xeon).", "r²SCAN response to a field in VASP, 4 runs (97 to 103 atoms): 644 to 1,363 s each on 16 vCPUs (AMD EPYC, Intel Xeon).", "r²SCAN response to a field in VASP (again, by damped steps, as the Born charges had missed their sum rule), 2 runs (100 atoms): 1,766 to 3,123 s each on 16 vCPUs (AMD EPYC, Intel Xeon).", "r²SCAN+rVV10 force constants in VASP, 4 runs (97 to 103 atoms): 471 to 812 s each on 16 vCPUs (AMD EPYC, Intel Xeon).", "r²SCAN+rVV10 elastic constants in VASP, 6 runs (97 to 103 atoms): 648 to 3,779 s each on 16 vCPUs (AMD EPYC, Intel Xeon).", "HSE06 levels in VASP, 4 runs (97 to 103 atoms): 81 to 211 s each on 16 vCPUs (AMD EPYC, Intel Xeon).", "r²SCAN optical spectrum in VASP, 4 runs (97 to 103 atoms): 401 to 649 s each on 16 vCPUs (AMD EPYC, Intel Xeon)."]}